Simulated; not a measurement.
{"title": "Dissociative adsorption, on bare Pt(111): RuCp₂ dissociates at its bond to Cp", "sort": "dissociative adsorption", "process": "Steps of this sort occur in chemical vapour and atomic layer deposition. These molecules and this surface are one of many combinations that were calculated for comparison, and need not be a working process.", "equation": "RuCp₂ → Ru(C₅H₅)* + C₅H₅*", "notation": "A star marks what is bound to the surface. Cp is cyclopentadienyl.", "surface": "bare Pt(111)", "molecules": ["RuCp₂, bis(cyclopentadienyl)ruthenium"], "series": [{"series": "on several surfaces: RuCp₂ dissociates at its bond to Cp", "what_changes": "the surface", "here": "bare Pt(111)"}, {"series": "on bare Pt(111): M(C₅H₅)₂ dissociates at its bond to Cp", "what_changes": "the central atom M", "here": "Ru"}, {"series": "on bare Pt(111): RuL₂ dissociates at its bond to L", "what_changes": "the ligand L", "here": "Cp"}], "method": {"slab": "The slab was cut from the bulk crystal, with 4 atomic layers. The lowest 2 are held at the bulk's places. The cell has r²SCAN+rVV10's own lattice constants. For this record DFT relaxed all but the 32 held atoms of the slab's 64 (Pt₆₄), in a periodic cell of 11.10 by 11.10 Å at 120° (1.07 nm²) that is 25 Å high.", "dft": "Plane-wave PAW DFT in our DFT code, with a cutoff of 570 eV (around which the plane waves fade out), a 3×3 mesh of k-points centred on Γ, Gaussian smearing of 0.2 eV and a dipole correction. Each gas is one molecule in a box, at the same cutoff. Structures were converged on r²SCAN+rVV10's own forces, to 0.03 eV/Å unless a doubt says otherwise, by our optimiser, in which a learned potential only chooses the next point. Each energy is then a single point with a search for lower electronic states, magnetic ones included. The values in rev-vdW-DF2 and RPBE are such single points on r²SCAN+rVV10's structures, and not those methods' own minima or saddles. RPBE has no dispersion term, so can put a state that dispersion binds, as it does a large adsorbed molecule, far too high.", "search": "Paths were searched with the potential PET-MAD (PET-MAD-S 1.6, learned from r²SCAN without spin), with D3(BJ) added. From 4 choices of reacting atoms it relaxed 224 poses with the bonds half made, tried to climb from 44 of them to saddles, and drove the bonds from 52 other starts, and found 8 paths, repeats included. The choices were of these sorts: over one Pt atom; with the molecule's Ru brought to a Pt atom bonded to nine Pt, and its C to a Pt atom bonded to nine Pt. A second learned potential made 152 further searches for saddles and relaxed 200 poses of the adsorbed gas. The path that is given began as the second potential's proposal. 4 of the lowest paths were then tried in DFT. The record gives one that runs downhill from the gas if there is one, and otherwise the lowest, preferring those without side reactions. Each saddle has a negative curvature in DFT, and was followed down on both sides. A lower path, or another reaction altogether, may exist. Any barrier between the gas and the path's start wasn't searched for in DFT.", "zero_point_terms": "They are harmonic, from the vibrations of 12 atoms at and around the reacting bonds, with all the others held. Each is for r²SCAN+rVV10's own states, and needn't suit a method whose value is between others. None is given for a value whose free molecule isn't wholly among those atoms.", "warnings": "The optimiser's points go through the program's interface for dynamics, which can warn of a trajectory's energy whenever the search jumps to an unrelated structure. A real change of electronic state at a given structure shows against its single point, and is then listed as a doubt."}, "known_errors": ["This sort of step missed our check against measurements. Against 10 barriers from the gas to the dissociation of H₂, CH₄ and NH₃ on elemental metals, derived from experiments, r²SCAN+rVV10 was off by 0.34 eV on average (55% of their mean size), and too low in 9. Of 24 differences over 0.3 eV between those cases, r²SCAN+rVV10 had the right sign in 24, and was off by 0.26 eV (35%) on average. Most of the references are for a rigid face, where ours relaxes. That of H₂ on Ru is on the way in from the gas, where ours is a later saddle. No precursor was checked.", "In 97 random steps of this kind, searched with one potential, a second search with twice the tries found a path more than 0.1 eV lower, or one with no barrier, in 16, where barriers averaged 0.9 eV. Three slower ones hadn't ended, and neither search can find a mechanism that wasn't among its routes.", "On our structures, mostly of non-metals, VASP's single points repeated 133 of r²SCAN+rVV10's barriers to 0.008 eV on average (1% of their mean size), and 159 reaction energies to 0.012 eV (1%). A finer k-mesh moved such values by under 0.01 eV on average (under 1%), and by 0.17 eV at most.", "Energies are electronic ones, extrapolated to no smearing, with no zero-point, thermal or entropy terms and no spin–orbit coupling. They hold for this slab and coverage, and the slab's size wasn't varied for this case."], "doubts": ["Some of these results are doubtful; see the notes after them."], "reacting_bonds": {"site_and_mechanism": "over one Pt atom", "bonds_to_break": ["Ru65–C76", "Ru65–C77", "Ru65–C78", "Ru65–C79", "Ru65–C80"], "pairs_that_the_search_drew_together": ["Ru65–Pt60", "C76–Pt60"]}, "outcome": "Three saddles were found on the path.", "values": [{"quantity": "barrier, for a later part of the step", "definition": "The energy of saddle 1 less that of the path's start. It's the path's largest rise from a minimum to a later saddle. In RPBE, another of the path's saddles or minima gives a larger value, which is the one given.", "eV": {"r²SCAN+rVV10": 0.39, "rev-vdW-DF2": 0.34, "RPBE": 0.25}, "agreement": "The slab's 2 methods with dispersion span 0.05 eV, or 13% of r²SCAN+rVV10's value.", "zero_point_term_to_add_eV": {"r²SCAN+rVV10": -0.04}}, {"quantity": "saddle's energy from the gas, for a later part of the step", "definition": "The energy of saddle 1 less that of the reactants apart. It's negative where the saddle lies below the gas's level.", "eV": {"r²SCAN+rVV10": -1.71, "rev-vdW-DF2": -1.28, "RPBE": 1.1}, "agreement": "The slab's 2 methods with dispersion agree on the sign, and span 0.43 eV, or 25% of r²SCAN+rVV10's value. RPBE, without dispersion, has the opposite sign to r²SCAN+rVV10."}, {"quantity": "reverse barrier, for a part of the step", "definition": "The energy of saddle 1 less that of the path's end. It's the largest such rise on the way back from the path's end.", "eV": {"r²SCAN+rVV10": 0.96, "rev-vdW-DF2": 0.85, "RPBE": 0.91}, "agreement": "The slab's 2 methods with dispersion span 0.11 eV, or 11% of r²SCAN+rVV10's value.", "zero_point_term_to_add_eV": {"r²SCAN+rVV10": -0.06}}, {"quantity": "largest rise", "definition": "Each method's own largest rise from one state to a later one, between the reactants and the products, among the states that it calculated. In r²SCAN+rVV10 it's from the path's start to saddle 1.", "eV": {"r²SCAN+rVV10": 0.39, "rev-vdW-DF2": 0.34, "RPBE": 1.1}, "agreement": "The slab's 2 methods with dispersion span 0.05 eV, or 13% of r²SCAN+rVV10's value.", "zero_point_term_to_add_eV": {"r²SCAN+rVV10": -0.04}}, {"quantity": "reaction energy", "definition": "The energy of the path's end less that of the reactants apart. It's negative where the step releases energy. The product is the minimum in which this path ends, and may not be the lowest.", "eV": {"r²SCAN+rVV10": -2.68, "rev-vdW-DF2": -2.13, "RPBE": 0.18}, "agreement": "The slab's 2 methods with dispersion agree on the sign, and span 0.55 eV, or 21% of r²SCAN+rVV10's value. RPBE, without dispersion, has the opposite sign to r²SCAN+rVV10."}, {"quantity": "reaction energy to the lowest product found", "definition": "The same equation's energy, to the lowest product of a separate search over sites and conformers, which a learned potential proposed and DFT relaxed. No path to that product was calculated. This case's series take this value. Its route or site, before it relaxed: with the molecule's Ru brought to a Pt atom bonded to nine Pt, and its C to a Pt atom bonded to nine Pt. In it C66 is bonded to H71, C67, C70 and Pt57; C67 is bonded to H72, C66, C68 and Pt57; C68 is bonded to H73, C69, C67 and Pt58; C69 is bonded to H74, C68, C70 and Pt58; C70 is bonded to H75, C66, C69 and Pt53.", "eV": {"r²SCAN+rVV10": -2.8, "rev-vdW-DF2": -2.24, "RPBE": 0.06}, "agreement": "The slab's 2 methods with dispersion agree on the sign, and span 0.56 eV, or 20% of r²SCAN+rVV10's value. RPBE, without dispersion, has the opposite sign to r²SCAN+rVV10."}], "notes": ["No rate is given, since the barrier or the vibrations that were calculated don't support one."], "states": {"about": "All of these are r²SCAN+rVV10's, unless a key names another method. An atom's number is its place in the cell, and a bonded neighbour is any atom within about 1.3 times the sum of the covalent radii, which at a saddle can be a mere contact. Energies count from the surface before the step, with any arriving gas far away. An imaginary wavenumber is from DFT's curvature along a direction that the optimiser's model gave, so its size is a lower limit. Stiff vibrations are the harmonic ones above 1300 cm⁻¹, of the atoms around the reacting bonds alone. Where a molecule has no bound empty level, its LUMO is a state of its box. A d band's centre is taken from 10 eV below the Fermi level to 5 eV above. The dipole is the whole cell's, and is positive where its positive end is on top.", "in_order": [{"state": "the surface before the step", "is": "a minimum", "bonded_neighbours_Å": {"Pt60": "9 Pt at 2.77 to 2.79"}, "bader_charges_e": {"Pt60": -0.05}, "work_function_eV": 5.82, "d_band_centres_from_the_fermi_level_eV": {"Pt60": -2.43}, "dipole_e_Å": 0.0}, {"state": "the arriving gas", "is": "a molecule of RuC₁₀H₁₀", "lengths_Å": {"Ru65–C76": 2.18, "Ru65–C77": 2.18, "Ru65–C78": 2.18, "Ru65–C79": 2.18, "Ru65–C80": 2.18}, "bonded_neighbours_Å": {"Ru65": "10 C at 2.18 to 2.18", "C76": "H81 1.08, C80 1.43, C77 1.43, Ru65 2.18", "C77": "H82 1.08, C78 1.43, C76 1.43, Ru65 2.18", "C78": "H83 1.08, C79 1.43, C77 1.43, Ru65 2.18", "C79": "H84 1.08, C78 1.43, C80 1.43, Ru65 2.18", "C80": "H85 1.08, C76 1.43, C79 1.43, Ru65 2.18"}, "bader_charges_e": {"Ru65": 0.66, "C76": -0.11, "C77": -0.11, "C78": -0.11, "C79": -0.11, "C80": -0.11}, "homo_lumo_gap_eV": {"r²SCAN+rVV10": 4.29}}, {"state": "the path's start", "is": "a minimum", "energy_eV": -2.11, "lengths_Å": {"Ru65–C76": 3.85, "Ru65–C77": 3.36, "Ru65–C78": 2.25, "Ru65–C79": 2.08, "Ru65–C80": 2.97, "Ru65–Pt60": 2.93, "C76–Pt60": 2.74}, "stiff_vibrations_per_cm": [1302, 1367, 2988, 3063, 3093, 3108, 3164], "bonded_neighbours_Å": {"Pt60": "C80 2.14, 9 Pt at 2.71 to 3.01, Ru65 2.93", "Ru65": "C79 2.08, C69 2.13, C70 2.18, C78 2.25, C68 2.28, C67 2.45, Pt59 2.51, Pt55 2.66, Pt60 2.93, Pt54 3.12", "C76": "H81 1.10, C80 1.50, C77 1.52, Pt61 2.09", "C77": "H82 1.09, C78 1.50, C76 1.52, Pt64 2.09", "C78": "H83 1.08, C79 1.44, C77 1.50, Ru65 2.25", "C79": "H84 1.09, C78 1.44, C80 1.49, Ru65 2.08", "C80": "H85 1.09, C79 1.49, C76 1.50, Pt60 2.14"}, "bader_charges_e": {"Pt60": 0.02, "Ru65": 0.69, "C76": -0.04, "C77": -0.04, "C78": -0.11, "C79": -0.1, "C80": -0.04, "sum over the atoms from the gas": 0.45}, "work_function_eV": 3.94, "dipole_e_Å": 1.1, "other_bonds_since_the_reactants": "Pt54–Ru65, Pt54–C66, Pt55–Ru65, Pt59–Ru65, Pt60–C80, Pt61–C76 and Pt64–C77 formed"}, {"state": "saddle 1", "is": "a saddle", "energy_eV": -1.71, "lengths_Å": {"Ru65–C76": 4.07, "Ru65–C77": 3.61, "Ru65–C78": 2.37, "Ru65–C79": 2.18, "Ru65–C80": 3.29, "Ru65–Pt60": 3.7, "C76–Pt60": 2.38}, "imaginary_wavenumber_per_cm": 74, "stiff_vibrations_per_cm": [1327, 1390, 2975, 3074, 3137, 3149, 3187], "bonded_neighbours_Å": {"Pt60": "C80 2.13, C76 2.38, 9 Pt at 2.73 to 2.91", "Ru65": "C69 2.16, C79 2.18, C70 2.19, C68 2.22, C67 2.28, C66 2.29, C78 2.37, Pt59 2.58, Pt55 2.69, Pt54 2.80", "C76": "H81 1.10, C80 1.45, C77 1.48, Pt60 2.38, Pt61 2.48", "C77": "H82 1.09, C76 1.48, C78 1.50, Pt64 2.10", "C78": "H83 1.08, C79 1.43, C77 1.50, Ru65 2.37", "C79": "H84 1.08, C78 1.43, C80 1.48, Ru65 2.18", "C80": "H85 1.08, C76 1.45, C79 1.48, Pt60 2.13"}, "bader_charges_e": {"Pt60": 0.07, "Ru65": 0.69, "C76": -0.11, "C77": -0.03, "C78": -0.1, "C79": -0.1, "C80": -0.04, "sum over the atoms from the gas": 0.51}, "work_function_eV": 3.84, "dipole_e_Å": 1.17, "other_bonds_since_the_reactants": "Pt54–Ru65, Pt55–Ru65, Pt59–Ru65, Pt61–C76 and Pt64–C77 formed"}, {"state": "intermediate 1", "is": "a minimum", "energy_eV": -2.26, "lengths_Å": {"Ru65–C76": 4.29, "Ru65–C77": 4.17, "Ru65–C78": 2.82, "Ru65–C79": 2.12, "Ru65–C80": 3.24, "Ru65–Pt60": 4.11, "C76–Pt60": 2.2}, "stiff_vibrations_per_cm": [1336, 1359, 2992, 3058, 3113, 3116, 3165], "bonded_neighbours_Å": {"Pt60": "C80 2.17, C76 2.20, 9 Pt at 2.76 to 2.92", "Ru65": "C79 2.12, C68 2.17, C69 2.17, C67 2.21, C70 2.22, C66 2.27, Pt54 2.57, Pt55 2.63, Pt59 2.81", "C76": "H81 1.09, C80 1.43, C77 1.48, Pt60 2.20", "C77": "H82 1.09, C76 1.48, C78 1.51, Pt64 2.07", "C78": "H83 1.09, C79 1.50, C77 1.51, Pt59 2.14", "C79": "H84 1.10, C80 1.50, C78 1.50, Ru65 2.12", "C80": "H85 1.08, C76 1.43, C79 1.50, Pt60 2.17"}, "bader_charges_e": {"Pt60": 0.07, "Ru65": 0.71, "C76": -0.08, "C77": -0.04, "C78": -0.05, "C79": -0.1, "C80": -0.05, "sum over the atoms from the gas": 0.54}, "work_function_eV": 3.95, "dipole_e_Å": 1.1, "other_bonds_since_the_reactants": "Pt54–Ru65, Pt55–Ru65, Pt59–Ru65, Pt59–C78, Pt60–C80 and Pt64–C77 formed"}, {"state": "saddle 2", "is": "a saddle", "energy_eV": -2.2, "lengths_Å": {"Ru65–C76": 4.37, "Ru65–C77": 4.33, "Ru65–C78": 3.02, "Ru65–C79": 2.18, "Ru65–C80": 3.25, "Ru65–Pt60": 4.19, "C76–Pt60": 2.19}, "imaginary_wavenumber_per_cm": 33, "stiff_vibrations_per_cm": [1340, 1364, 2999, 3057, 3102, 3129, 3166], "bonded_neighbours_Å": {"Pt60": "C80 2.18, C76 2.19, 9 Pt at 2.74 to 2.95", "Ru65": "C79 2.18, C68 2.18, C69 2.19, C67 2.20, C70 2.24, C66 2.27, Pt55 2.52, Pt54 2.58, Pt59 3.08, Pt50 3.10", "C76": "H81 1.09, C80 1.42, C77 1.48, Pt60 2.19", "C77": "H82 1.09, C76 1.48, C78 1.51, Pt64 2.09", "C78": "H83 1.09, C79 1.50, C77 1.51, Pt59 2.10", "C79": "H84 1.10, C80 1.50, C78 1.50, Ru65 2.18", "C80": "H85 1.08, C76 1.42, C79 1.50, Pt60 2.18"}, "bader_charges_e": {"Pt60": 0.07, "Ru65": 0.69, "C76": -0.07, "C77": -0.04, "C78": -0.04, "C79": -0.1, "C80": -0.05, "sum over the atoms from the gas": 0.54}, "work_function_eV": 3.89, "dipole_e_Å": 1.13, "other_bonds_since_the_reactants": "Pt50–Ru65, Pt54–Ru65, Pt55–Ru65, Pt59–Ru65, Pt59–C78 and Pt64–C77 formed"}, {"state": "intermediate 2", "is": "a minimum", "energy_eV": -2.31, "lengths_Å": {"Ru65–C76": 4.46, "Ru65–C77": 4.53, "Ru65–C78": 3.26, "Ru65–C79": 2.23, "Ru65–C80": 3.26, "Ru65–Pt60": 4.36, "C76–Pt60": 2.18}, "stiff_vibrations_per_cm": [1340, 1366, 2969, 3057, 3092, 3147, 3168], "bonded_neighbours_Å": {"Pt60": "C76 2.18, C80 2.21, 9 Pt at 2.74 to 2.96", "Ru65": "C68 2.16, C67 2.17, C69 2.18, C70 2.22, C79 2.23, C66 2.25, Pt55 2.51, Pt54 2.68, Pt50 2.75", "C76": "H81 1.08, C80 1.42, C77 1.48, Pt60 2.18", "C77": "H82 1.09, C76 1.48, C78 1.51, Pt64 2.12", "C78": "H83 1.09, C77 1.51, C79 1.52, Pt59 2.07", "C79": "H84 1.10, C80 1.50, C78 1.52, Ru65 2.23", "C80": "H85 1.08, C76 1.42, C79 1.50, Pt60 2.21"}, "bader_charges_e": {"Pt60": 0.06, "Ru65": 0.7, "C76": -0.07, "C77": -0.05, "C78": -0.04, "C79": -0.11, "C80": -0.05, "sum over the atoms from the gas": 0.51}, "work_function_eV": 3.95, "dipole_e_Å": 1.09, "other_bonds_since_the_reactants": "Pt50–Ru65, Pt54–Ru65, Pt55–Ru65, Pt59–C78, Pt60–C80 and Pt64–C77 formed"}, {"state": "saddle 3", "is": "a saddle", "energy_eV": -2.01, "lengths_Å": {"Ru65–C76": 4.76, "Ru65–C77": 4.92, "Ru65–C78": 3.69, "Ru65–C79": 2.65, "Ru65–C80": 3.51, "Ru65–Pt60": 4.55, "C76–Pt60": 2.17}, "imaginary_wavenumber_per_cm": 244, "stiff_vibrations_per_cm": [1357, 1374, 3058, 3127, 3151, 3193, 3214], "bonded_neighbours_Å": {"Pt60": "C76 2.17, C80 2.29, 9 Pt at 2.74 to 2.95", "Ru65": "C68 2.17, C67 2.17, C69 2.17, C66 2.19, C70 2.19, Pt55 2.54, Pt54 2.65, Pt50 2.68", "C76": "H81 1.08, C80 1.43, C77 1.49, Pt60 2.17", "C77": "H82 1.09, C76 1.49, C78 1.51, Pt64 2.08", "C78": "H83 1.09, C79 1.45, C77 1.51, Pt59 2.12", "C79": "H84 1.08, C80 1.44, C78 1.45", "C80": "H85 1.08, C76 1.43, C79 1.44, Pt60 2.29"}, "bader_charges_e": {"Pt60": 0.05, "Ru65": 0.64, "C76": -0.06, "C77": -0.04, "C78": -0.04, "C79": -0.12, "C80": -0.05, "sum over the atoms from the gas": 0.54}, "work_function_eV": 3.91, "dipole_e_Å": 1.12, "other_bonds_since_the_reactants": "Pt50–Ru65, Pt54–Ru65, Pt55–Ru65, Pt59–C78 and Pt64–C77 formed"}, {"state": "the path's end", "is": "a minimum", "energy_eV": -2.68, "lengths_Å": {"Ru65–C76": 5.36, "Ru65–C77": 5.13, "Ru65–C78": 4.9, "Ru65–C79": 3.73, "Ru65–C80": 4.49, "Ru65–Pt60": 5.53, "C76–Pt60": 2.19}, "stiff_vibrations_per_cm": [1331, 1369, 1406, 3092, 3168, 3177, 3183, 3201], "bonded_neighbours_Å": {"Pt60": "C80 2.18, C76 2.19, 9 Pt at 2.76 to 2.92", "Ru65": "C66 2.14, C70 2.15, C67 2.20, C68 2.21, C69 2.21, Pt50 2.48, Pt54 2.49, Pt49 2.77, Pt55 3.12", "C76": "H81 1.08, C80 1.43, C77 1.49, Pt60 2.19", "C77": "H82 1.09, C78 1.48, C76 1.49, Pt64 2.08", "C78": "H83 1.08, C79 1.42, C77 1.48, Pt59 2.22", "C79": "H84 1.08, C78 1.42, C80 1.48, Pt59 2.18", "C80": "H85 1.08, C76 1.43, C79 1.48, Pt60 2.18"}, "bader_charges_e": {"Pt60": 0.06, "Ru65": 0.61, "C76": -0.07, "C77": -0.04, "C78": -0.06, "C79": -0.07, "C80": -0.06, "sum over the atoms from the gas": 0.53}, "work_function_eV": 4.03, "dipole_e_Å": 1.05, "other_bonds_since_the_reactants": "Pt49–Ru65, Pt50–Ru65, Pt54–Ru65, Pt55–Ru65, Pt59–C78, Pt59–C79, Pt60–C80 and Pt64–C77 formed"}]}, "structures": {"about": "Positions in Å of the reacting groups and the atoms that hold them, with the vacuum along +z. The slab is periodic in its plane, so two bonded atoms may be printed a cell apart. The minima and saddles are r²SCAN+rVV10's.", "the path's start": "Pt49 5.54 -3.22 12.77; Pt50 4.10 -0.86 12.76; Pt54 6.91 -0.78 13.01; Pt55 5.43 1.58 12.83; Pt59 8.45 1.58 12.75; Pt60 6.77 3.96 13.02; Pt61 8.29 6.29 12.93; Pt64 9.74 3.95 12.89; Ru65 7.12 1.72 14.88; C66 6.76 -0.81 15.15; C67 5.58 -0.04 15.61; C68 5.93 0.85 16.62; C69 7.35 0.80 16.79; C70 7.87 -0.10 15.81; H71 6.71 -1.91 15.19; H72 4.57 -0.23 15.27; H73 5.24 1.48 17.17; H74 7.92 1.32 17.55; H75 8.91 -0.40 15.72; C76 8.28 5.38 14.81; C77 9.31 4.27 14.91; C78 8.64 3.17 15.67; C79 7.27 3.52 15.91; C80 6.98 4.68 15.02; H81 8.47 6.26 15.45; H82 10.28 4.54 15.32; H83 9.26 2.61 16.37; H84 6.77 3.46 16.87; H85 6.10 5.28 15.26", "saddle 1": "Pt49 5.56 -3.25 12.76; Pt50 4.16 -0.83 12.78; Pt54 6.95 -0.81 12.82; Pt55 5.54 1.59 12.91; Pt59 8.39 1.56 12.84; Pt60 6.85 4.03 12.94; Pt61 8.34 6.39 12.81; Pt64 9.75 3.90 12.90; Ru65 7.12 0.96 14.99; C66 6.95 -1.26 15.55; C67 5.72 -0.60 15.89; C68 5.99 0.41 16.83; C69 7.41 0.41 17.06; C70 8.01 -0.60 16.25; H71 7.04 -2.17 14.97; H72 4.76 -0.84 15.46; H73 5.26 1.07 17.28; H74 7.93 1.07 17.74; H75 9.05 -0.86 16.21; C76 8.06 4.91 14.78; C77 9.17 3.93 14.91; C78 8.56 2.75 15.60; C79 7.16 2.99 15.80; C80 6.82 4.23 15.06; H81 8.20 5.98 14.99; H82 10.09 4.28 15.39; H83 9.19 2.20 16.28; H84 6.67 2.87 16.75; H85 5.92 4.78 15.33", "saddle 2": "Pt49 5.58 -3.21 12.75; Pt50 4.21 -0.75 12.81; Pt54 7.00 -0.85 12.80; Pt55 5.52 1.69 12.81; Pt59 8.37 1.54 13.02; Pt60 6.90 4.09 12.98; Pt61 8.36 6.50 12.74; Pt64 9.74 3.99 12.90; Ru65 6.19 0.43 14.89; C66 5.16 -1.39 15.75; C67 4.50 -0.19 16.15; C68 5.42 0.56 16.93; C69 6.67 -0.15 16.95; C70 6.51 -1.35 16.21; H71 4.73 -2.18 15.14; H72 3.48 0.08 15.91; H73 5.22 1.51 17.39; H74 7.58 0.16 17.45; H75 7.26 -2.09 16.01; C76 7.84 4.48 14.92; C77 9.08 3.66 14.85; C78 8.61 2.24 14.98; C79 7.19 2.27 15.49; C80 6.70 3.64 15.11; H81 7.85 5.54 15.14; H82 9.92 3.97 15.47; H83 9.29 1.56 15.48; H84 7.17 2.22 16.58; H85 5.75 4.01 15.46", "saddle 3": "Pt49 5.56 -3.21 12.77; Pt50 4.16 -0.78 12.78; Pt54 6.96 -0.81 12.87; Pt55 5.49 1.67 12.81; Pt59 8.38 1.57 12.92; Pt60 6.86 4.09 12.98; Pt61 8.32 6.48 12.74; Pt64 9.73 4.01 12.89; Ru65 5.53 0.18 14.87; C66 4.15 -1.26 15.77; C67 3.83 0.07 16.21; C68 4.95 0.57 16.92; C69 5.97 -0.45 16.90; C70 5.47 -1.57 16.19; H71 3.49 -1.90 15.20; H72 2.90 0.59 16.01; H73 5.02 1.54 17.39; H74 6.96 -0.38 17.35; H75 6.01 -2.48 15.96; C76 7.78 4.38 14.93; C77 9.05 3.62 14.82; C78 8.63 2.18 14.94; C79 7.24 2.16 15.35; C80 6.70 3.48 15.18; H81 7.75 5.43 15.20; H82 9.88 3.94 15.45; H83 9.33 1.48 15.38; H84 6.92 1.51 16.16; H85 5.71 3.78 15.52", "the path's end": "Pt49 5.56 -3.18 12.87; Pt50 3.97 -0.88 12.76; Pt54 7.08 -0.91 12.81; Pt55 5.46 1.40 12.86; Pt59 8.35 1.52 12.97; Pt60 6.88 3.95 12.97; Pt61 8.28 6.38 12.74; Pt64 9.77 4.03 12.88; Ru65 5.49 -1.12 14.71; C66 4.52 -2.31 16.20; C67 4.13 -0.96 16.43; C68 5.31 -0.21 16.72; C69 6.43 -1.10 16.71; C70 5.95 -2.40 16.37; H71 3.86 -3.12 15.93; H72 3.13 -0.56 16.34; H73 5.35 0.85 16.89; H74 7.46 -0.83 16.88; H75 6.55 -3.29 16.24; C76 7.79 4.24 14.94; C77 9.19 3.72 14.85; C78 9.05 2.24 14.95; C79 7.67 1.90 15.01; C80 6.88 3.14 15.00; H81 7.56 5.24 15.29; H82 9.95 4.19 15.47; H83 9.86 1.61 15.28; H84 7.28 0.96 15.38; H85 5.87 3.20 15.39"}, "notes_on_the_results": {"doubts": ["At the path's start Ru65–C76, Ru65–C77 and Ru65–C80 parted already. No saddle was located for that, and one may lie higher.", "The program warned of the electronic state or energy of the lowest product (unconfirmed nonmagnetic state).", "The program warned of the electronic state or energy of the surface before the step (unconfirmed nonmagnetic state).", "The program warned of the electronic state or energy of the path's start (unconfirmed nonmagnetic state).", "The program warned of the electronic state or energy of saddle 1 (unconfirmed nonmagnetic state).", "The program warned of the electronic state or energy of intermediate 1 (unconfirmed nonmagnetic state).", "The program warned of the electronic state or energy of saddle 2 (unconfirmed nonmagnetic state).", "The program warned of the electronic state or energy of intermediate 2 (unconfirmed nonmagnetic state).", "The program warned of the electronic state or energy of saddle 3 (unconfirmed nonmagnetic state).", "The program warned of the electronic state or energy of the path's end (unconfirmed nonmagnetic state)."]}, "run_times": ["search for the step's paths with the learned potential PET-MAD and D3(BJ) (85 atoms): 14,038 s on 16 vCPUs (AMD EPYC).", "first guesses at the step's saddles with the learned potential PET-MAD and D3(BJ) (85 atoms): 346 s on 16 vCPUs (AMD EPYC).", "searches for saddles and their ends with a learned potential, and not DFT, 3 runs (85 atoms): 26 to 715 s each on one shared H100.", "turning groups about their bonds, with no energies: 2 s on 4 vCPUs (Intel Xeon).", "relaxations with a learned potential, and not DFT, 2 runs (85 atoms): 29 to 58 s each on one shared H100.", "checks of the proposed structures with the learned potential PET-MAD and D3(BJ), 2 runs (85 atoms): 19 to 174 s each on 8 vCPUs (AMD EPYC, Intel Xeon).", "r²SCAN+rVV10 relaxation in our DFT code, with the learned potential PET-MAD choosing the steps, 8 runs (64 to 85 atoms): 84 to 550 s each on 16 vCPUs (AMD EPYC, Intel Xeon).", "r²SCAN+rVV10 single point in our DFT code, with a search for lower electronic states, 15 runs (64 to 85 atoms): 1,506 to 3,250 s each on 16 vCPUs (AMD EPYC, Intel Xeon).", "r²SCAN+rVV10 relaxation of a molecule in our DFT code, with the learned potential PET-MAD choosing the steps (21 atoms): 27 s on 8 vCPUs (AMD EPYC).", "r²SCAN+rVV10 single point of a molecule in our DFT code, with a search for lower electronic states (21 atoms): 43 s on 8 vCPUs (AMD EPYC).", "r²SCAN+rVV10 search for saddles and their ends in our DFT code, with the learned potential PET-MAD choosing the steps (85 atoms): 15,293 s on 16 vCPUs (Intel Xeon).", "search for the lowest product with the learned potential PET-MAD and D3(BJ) (85 atoms): 524 s on 16 vCPUs (Intel Xeon).", "rev-vdW-DF2 single point in our DFT code, with a search for lower electronic states, 2 runs (64 to 85 atoms): 333 to 667 s each on 16 vCPUs (AMD EPYC).", "RPBE single point in our DFT code, with a search for lower electronic states, 2 runs (64 to 85 atoms): 292 to 640 s each on 16 vCPUs (AMD EPYC).", "rev-vdW-DF2 single point of a molecule in our DFT code, with a search for lower electronic states (21 atoms): 36 s on 8 vCPUs (AMD EPYC).", "RPBE single point of a molecule in our DFT code, with a search for lower electronic states (21 atoms): 23 s on 8 vCPUs (AMD EPYC).", "rev-vdW-DF2 single points on 7 structures in our DFT code, with a search for lower electronic states (85 atoms): 4,927 s on 16 vCPUs (AMD EPYC).", "RPBE single points on 7 structures in our DFT code, with a search for lower electronic states (85 atoms): 4,774 s on 16 vCPUs (Intel Xeon).", "r²SCAN+rVV10 force constants by finite differences in our DFT code, 8 runs (64 to 85 atoms): 145 to 4,597 s each on 16 vCPUs (AMD EPYC).", "r²SCAN+rVV10 force constants by finite differences in our DFT code (21 atoms): 556 s on 8 vCPUs (Intel Xeon)."]}